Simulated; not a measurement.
{"formula": "LaPd2Cu", "space_group": "Pnma", "property": "electric field gradients and quadrupole couplings", "method": {"name": "r²SCAN", "program": "our DFT code", "known_error": "In our tests on 74 crystals, 83 quadrupole couplings of various elements lay typically 10% from the measured ones, and within 25% four times in five, though small ones can be far off."}, "notes": ["The gradients are for atoms at rest. Vzz is the tensor's principal value of largest size. A coupling is the size of eQVzz/h, for the isotope's tabulated quadrupole moment Q (Stone, IAEA, INDC(NDS)-0833, 2021).", "The gradient at Pd is what is left of large parts that cancel. In our repeats of gradients over 0.3 × 10²¹ V/m² that passed our other checks, our DFT code's and VASP's sizes differed by over a quarter at 3 of 36 sites of Pd and 12 of 55 of Pt."], "caution": "Some of these results are doubtful; see the notes after them.", "structure": {"cell": {"a": 7.51, "b": 7.199, "c": 5.533}, "sites": [["La", "4c", 0.0335, 0.25, 0.1282], ["Pd", "8d", 0.1737, 0.0499, 0.599], ["Cu", "4c", 0.3838, 0.25, 0.8554]], "relaxed_in": "r²SCAN", "starting_structure": "a calculated one from the Alexandria database"}, "values": {"sites": {"La": {"Vzz_1e21_V_per_m2": -6.84, "asymmetry": 0.02, "isotope": "139La", "quadrupole_coupling_size_MHz": 34.1, "highest_NQR_line_MHz": 7.3}, "Pd": {"Vzz_1e21_V_per_m2": 9.62, "asymmetry": 1.0, "isotope": "105Pd", "quadrupole_coupling_size_MHz": 153, "highest_NQR_line_MHz": 40.6}, "Cu": {"Vzz_1e21_V_per_m2": 7.11, "asymmetry": 0.41, "Vzz_axis": "at 77° to its shortest bond (to Pd)", "isotope": "63Cu", "quadrupole_coupling_size_MHz": 37.8, "highest_NQR_line_MHz": 19.4}}}, "ground_state": {"method": "r²SCAN", "program": "our DFT code", "energy_above_hull_meV_per_atom": 21, "magnetic_order": "none"}, "notes_on_the_results": {"notes": ["By Löwdin's projections, Cu's d orbitals hold 9.73 electrons, and dxy + dx²−y² − (dxz + dyz)/2 − dz² is +0.02, with z along the axis of Vzz. These counts move charge from anions to cations, so they compare only between sites with like neighbours, and to about 0.03 electron. A positive imbalance makes Vzz more positive, but uneven p orbitals, which aren't counted, often outweigh it.", "At La and Pd, a coarser mesh of k-points may change the gradient by up to a quarter, or by 0.04 × 10²¹ V/m² where it is small.", "Where the asymmetry is near 1, Vzz's sign and axis say little."]}, "run_times": {"this_property": ["Our DFT code, r²SCAN single point with electric field gradients, 2 runs (16 atoms): 20 s (300 k-points) and 38 s (630 k-points) on 16 vCPUs (AMD EPYC).", "Our DFT code, r²SCAN single point (16 atoms, 300 k-points): 27 s on 16 vCPUs (AMD EPYC).", "Together these used 23 vCPU-minutes."]}}